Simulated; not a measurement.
{"formula": "EuGd2BeO5", "space_group": "P2_1/c", "property": "orbital make-up of the electronic states", "method": {"name": "r²SCAN, with Löwdin's projections of the states", "program": "our DFT code", "known_error": "In our tests on 61 crystals, our DFT code and VASP agreed within 0.05 eV on a centre and 1 point on a share nine times in ten, but another choice of orbitals often changes a share by 10 to 60% of itself, and typically moves a centre by 0.1 eV, or by 0.3 for an early metal's d and 0.7 for a metal's p."}, "notes": ["Our DFT code projects the states on free atoms' orbitals, made orthogonal by Löwdin's method, and our own script averages over energy, so counts and shares are approximate.", "A shell's centre is the mean energy of the middle 80% of its filled states, over all its element's atoms, and its marks are the means around their 10% and 90% points. Its count includes its share of the bonds, so a formally empty shell has one too.", "What a shell has below the lowest energy that is counted, as in the 2s bands of N, O and F, is left out, so its count can be short.", "r²SCAN puts Gd's filled 4f states about 3 eV too high, and its empty ones too low.", "Energies are from the valence-band top, and states are counted down to −12 eV. A shell may have gaps between its marks, so its centre is a mean and needn't be a level. Weight in a distant band can pull a mark far out, and the centre too.", "The shares of the highest filled and the lowest empty state are means over any states that are degenerate with them. Those within 0.3 eV can differ, since a flatter band nearby can outweigh that state.", "The rest of the states lies in shells that aren't named, such as most elements' outer s, or in no orbital, as between the atoms. Most metals' empty p shells aren't projected on, so their neighbours' counts and shares take in part of that weight.", "The d shells of Eu and Gd are wide enough to take in part of the neighbours' states, so their weight in the filled states can be too high.", "These states are calculated without spin–orbit coupling, which would split Eu 4f and Gd 4f.", "The remaining notes are on the crystal's structure and ground state.", "r²SCAN can make the volume of a compound of divalent Eu 5% too small.", "r²SCAN puts europium's filled 4f states too high, so the real gap may be much wider than r²SCAN's.", "r²SCAN can choose the wrong magnetic order, or give one to a crystal that really has none."], "caution": "The crystal's structure or ground state is in some doubt; see the notes after the results.", "structure": {"cell": {"a": 7.126, "b": 6.475, "c": 9.395, "beta": 90.44}, "sites": [["Eu", "4e", 0.0203, 0.0821, 0.3277], ["Gd", "4e", 0.2507, 0.5953, 0.4775], ["Gd", "4e", 0.4774, 0.083, 0.3236], ["Be", "4e", 0.2549, 0.1926, 0.5996], ["O", "4e", 0.0592, 0.1938, 0.0657], ["O", "4e", 0.269, 0.1325, 0.7747], ["O", "4e", 0.2745, 0.6658, 0.7208], ["O", "4e", 0.2707, 0.522, 0.0092], ["O", "4e", 0.4431, 0.181, 0.0687]], "relaxed_in": "r²SCAN", "starting_structure": "a measured one from the Crystallography Open Database"}, "values": {"filled_shells": {"Eu 5d": {"electrons_per_atom": 0.9, "centre_eV": -5.65, "lower_mark_eV": -7.4, "upper_mark_eV": -3.1}, "Eu 4f": {"electrons_per_atom": 6.9, "centre_eV": -0.17, "lower_mark_eV": -0.3, "upper_mark_eV": 0.0}, "Gd 5d": {"electrons_per_atom": 1.2, "centre_eV": -5.97, "lower_mark_eV": -7.5, "upper_mark_eV": -4.5}, "Gd 4f": {"electrons_per_atom": 7.1, "centre_eV": -5.76, "lower_mark_eV": -6.2, "upper_mark_eV": -5.1}, "O 2p": {"electrons_per_atom": 4.9, "centre_eV": -5.47, "lower_mark_eV": -7.3, "upper_mark_eV": -4.1}}, "shares_within_0.3_eV_of_the_valence_band_top_percent": {"Eu 4f": 97, "O 2p": 1, "Eu 5d": 1, "Gd 4f": 1, "Gd 5d": 1}, "shares_within_0.3_eV_of_the_conduction_band_bottom_percent": {"Gd 4f": 90, "Gd 5d": 4, "Eu 5d": 3, "Eu 4f": 1, "O 2p": 1, "the rest": 1}, "shares_of_the_highest_filled_state_percent": {"Eu 4f": 97, "O 2p": 2, "the rest": 1}, "shares_of_the_lowest_empty_state_percent": {"Gd 4f": 42, "Eu 5d": 25, "Gd 5d": 17, "Eu 4f": 7, "O 2p": 2, "the rest": 7}, "other_spins_edge_below_the_valence_band_top_eV": 3.55, "other_spins_edge_above_the_conduction_band_bottom_eV": 0.14, "top_and_bottom_have_opposite_spins": false}, "ground_state": {"method": "r²SCAN", "program": "our DFT code", "energy_above_hull_meV_per_atom": 0, "magnetic_order": "ferrimagnetic", "kind_of_order_is_decided_in_this_method": false}, "notes_on_the_results": {"notes": ["The remaining notes are on the crystal's structure and ground state.", "The magnetic order is undecided, since the lowest states are too close to rank with confidence."]}, "run_times": {"this_property": ["Our DFT code, r²SCAN single point with density of states, 2 runs (36 atoms, 432-point k-mesh for the density of states, spin-polarised): 8.9 min (60 k-points) and 11 min (210 k-points) on 16 vCPUs (AMD EPYC)."]}}